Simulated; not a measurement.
{"formula": "NaAc2InS5", "space_group": "Cmc2_1", "property": "orbital make-up of the electronic states", "method": {"name": "r²SCAN, with Löwdin's projections of the states", "program": "our DFT code", "known_error": "In our tests on 61 crystals, our DFT code and VASP agreed within 0.05 eV on a centre and 1 point on a share nine times in ten, but another choice of orbitals often changes a share by 10 to 60% of itself, and typically moves a centre by 0.1 eV, or by 0.3 for an early metal's d and 0.7 for a metal's p."}, "notes": ["Our DFT code projects the states on free atoms' orbitals, made orthogonal by Löwdin's method, and our own script averages over energy, so counts and shares are approximate.", "A shell's centre is the mean energy of the middle 80% of its filled states, over all its element's atoms, and its marks are the means around their 10% and 90% points. Its count includes its share of the bonds, so a formally empty shell has one too.", "Energies are from the valence-band top, and states are counted down to −12 eV, or −17 for In 5s, In 5p, Ac 6d and S 3p. A shell may have gaps between its marks, so its centre is a mean and needn't be a level. Weight in a distant band can pull a mark far out, and the centre too.", "The shares of the highest filled and the lowest empty state are means over any states that are degenerate with them. Those within 0.3 eV can differ, since a flatter band nearby can outweigh that state.", "The rest of the states lies in shells that aren't named, such as most elements' outer s, or in no orbital, as between the atoms. Most metals' empty p shells aren't projected on, so their neighbours' counts and shares take in part of that weight.", "The d shell of Ac is wide enough to take in part of the neighbours' states, so its weight in the filled states can be too high.", "The f shell of Ac is empty in the free atom, so its count is mixed in from other states, and its weight in the filled states depends much on the projection.", "These states are calculated without spin–orbit coupling, which would split In 5p.", "The remaining notes are on the crystal's structure and ground state.", "The gap in r²SCAN is typically 20 to 30% too narrow, by our tests."], "structure": {"cell": {"a": 4.18, "b": 17.557, "c": 12.161}, "sites": [["Na", "4a", 0, 0.2108, 0], ["In", "4a", 0, 0.4435, 0.4434], ["Ac", "4a", 0, 0.1215, 0.6714], ["Ac", "4a", 0, 0.1374, 0.294], ["S", "4a", 0, 0.0448, 0.0519], ["S", "4a", 0, 0.2915, 0.6584], ["S", "4a", 0, 0.3176, 0.3416], ["S", "4a", 0, 0.3661, 0.9894], ["S", "4a", 0, 0.4955, 0.7609]], "relaxed_in": "r²SCAN", "starting_structure": "a calculated one from the Alexandria database"}, "values": {"filled_shells": {"In 5s": {"electrons_per_atom": 0.9, "centre_eV": -6.31, "lower_mark_eV": -12.5, "upper_mark_eV": -3.7}, "In 5p": {"electrons_per_atom": 1.6, "centre_eV": null, "lower_mark_eV": null, "upper_mark_eV": -1.7}, "Ac 6d": {"electrons_per_atom": 1.7, "centre_eV": null, "lower_mark_eV": null, "upper_mark_eV": -1.0}, "Ac 5f": {"electrons_per_atom": 0.5, "centre_eV": -2.66, "lower_mark_eV": -10.9, "upper_mark_eV": -0.6}, "S 3p": {"electrons_per_atom": 4.7, "centre_eV": -1.79, "lower_mark_eV": -3.8, "upper_mark_eV": -0.6}}, "shares_within_0.3_eV_of_the_valence_band_top_percent": {"S 3p": 90, "Ac 5f": 3, "Ac 6d": 3, "In 5p": 1, "the rest": 3}, "shares_within_0.3_eV_of_the_conduction_band_bottom_percent": {"In 5s": 41, "S 3p": 22, "Ac 6d": 12, "In 5p": 9, "Ac 5f": 1, "the rest": 16}, "shares_of_the_highest_filled_state_percent": {"S 3p": 94, "Ac 5f": 2, "Ac 6d": 1, "In 5p": 1, "the rest": 2}, "shares_of_the_lowest_empty_state_percent": {"In 5s": 44, "S 3p": 21, "In 5p": 7, "Ac 6d": 6, "Ac 5f": 1, "the rest": 22}}, "ground_state": {"method": "r²SCAN", "program": "our DFT code", "energy_above_hull_meV_per_atom": 12, "magnetic_order": "none"}, "notes_on_the_results": {"notes": ["Part of In 5p lies far down, among the s bands, which pull its lower mark down to −12.9 eV, and can pull its centre too, which comes out at −5.66 eV, so neither is given as a value.", "Part of Ac 6d lies far down, among the s bands, which pull its lower mark down to −11.7 eV, and can pull its centre too, which comes out at −3.62 eV, so neither is given as a value."]}, "run_times": {"this_property": ["Our DFT code, r²SCAN single point with density of states (18 atoms, 108 k-points, 980-point k-mesh for the density of states): 4.1 min on 16 vCPUs (Intel Xeon)."]}}